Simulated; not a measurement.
{"formula": "CsGeCl3", "space_group": "R3m", "property": "relaxed structure and ground state", "method": {"name": "PBE", "program": "dft", "in_general": "The crystal is relaxed with density functional theory in a plane-wave PAW code, using PBE, a GGA functional, with spin. DFT starts from a learned potential's guess (PET-MAD or PET-OMat) where that lies near the starting structure, and from the starting structure too where the guess goes far. A few collinear magnetic orders are tried wherever a moment survives, and the relaxation keeps the starting symmetry unless such an order lowers it. All this is at 0 K, for perfectly ordered crystals, without zero-point energy, spin–orbit coupling, a Hubbard U or long-range dispersion forces."}, "structure": {"cell": {"a": 7.762, "c": 9.768}, "sites": [["Cs", "3a", 0, 0, 0], ["Ge", "3a", 0, 0, 0.4835], ["Cl", "9b", 0.1521, 0.8479, 0.3539]], "relaxed_in": "PBE", "starting_structure": "a calculated one from the Materials Project", "before_relaxation": {"space_group": "R3m", "cell": {"a": 7.694, "c": 9.535}, "sites": [["Cs", "3a", 0, 0, 0], ["Ge", "3a", 0, 0, 0.4829], ["Cl", "9b", 0.1506, 0.8494, 0.351]]}}, "values": {"volume_Å3_per_atom": 33.98, "density_g_per_cm3": 3.05, "formation_energy_eV_per_atom": -1.4, "band_gap_eV": 2.15, "least_direct_gap_eV": 2.15, "magnetic_order": "none"}, "notes_on_the_results": {"notes": ["Relaxed CsGeCl₃: space group R3m, 5 atoms in the primitive cell, 33.98 Å³ per atom, 3.05 g/cm³", "Neighbours: Cs has 12 Cl (6 at 3.89, 3 at 3.91 and 3 at 4.02 Å) [CsCl₁₂ cuboctahedron]. Ge has 3 Cl at 2.41 Å [GeCl₃ trigonal pyramid]. Cl has 1 Ge at 2.41 Å and 4 Cs (2 at 3.89, 1 at 3.91 and 1 at 4.02 Å).", "Formation energy: −1.400 eV per atom, from bcc Cs (space group Im-3m), Ge (space group Fd-3m) and Cl₂ molecules.", "Magnetism: no moments survive from a start with parallel spins.", "Band gap (PBE): 2.15 eV, direct, at the zone-boundary point k = (0, 0, 1.5). Here k is in the reciprocal axes of the conventional cell."]}, "run_times": {"this_calculation": ["PBE single point, 2 runs (5 atoms): 4 s (54 k-points, spin-polarised) and 5 s (256 k-points) on 4 vCPUs (AMD EPYC).", "PBE relaxation (5 atoms, 54 k-points, 6 steps): 6 s on 4 vCPUs (AMD EPYC).", "PBE single point with band energies, 2 runs (5 atoms, 54 k-points): 3 s (bands at 17 k-points) and 6 s (bands at 69 k-points) on 4 vCPUs (AMD EPYC).", "Together these used 96 vCPU-seconds."]}}